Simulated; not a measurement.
{"series": "O adatoms on faces of Pt", "what_changes": "the face", "about": "These values are gathered from the members' own records, and the series may have further members that aren't given here. A pair of members is compared in the methods that have both. The methods disagree on it if two put it in opposite orders, each by more than any stated margin, and it's otherwise too close to tell if one is within that margin. Signs are counted likewise. A percentage is null where the mean size is within the margin. Agreement between methods doesn't show that they're right.", "quantities": [{"quantity": "barrier for hopping, in the easiest direction, in eV", "methods_and_checks": ["Plane-wave PAW in the DFT code. Sites and paths were searched on a learned potential that was corrected to each member's first method, and were converged in every semilocal one, while any hybrid's values are single points. A barrier for hopping is the highest saddle on the lowest route that was found from the adatom's lowest site to a copy of it, less that site's energy. On flat faces, mostly of metals, r²SCAN+rVV10's barriers have a median error of 26% against 87 measurements, which misses our mark of 20%."], "members": [{"member": "Pt(100)", "r²SCAN+rVV10": 0.281, "PBEsol": 0.284, "RPBE": 0.331}, {"member": "Pt(111)", "note": "Its own record lists a doubt.", "r²SCAN+rVV10": 0.735, "PBEsol": 0.674, "RPBE": 0.575}], "agreement": {"margin": 0.02, "all methods": {"on_each_member's_sign": {"agree": 2, "disagree": 0}, "on_each_pair's_order": {"agree": 1, "disagree": 0}}, "PBEsol against r²SCAN+rVV10": {"on_each_member's_sign": {"agree": 2, "disagree": 0}, "on_each_pair's_order": {"agree": 1, "disagree": 0}, "mean_difference": -0.029, "mean_absolute_difference_as_percent_of_the_mean_size": 6.3, "mean_absolute_difference_in_changes_between_members_as_percent_of_their_mean_size": 14.1}, "RPBE against r²SCAN+rVV10": {"on_each_member's_sign": {"agree": 2, "disagree": 0}, "on_each_pair's_order": {"agree": 1, "disagree": 0}, "mean_difference": -0.055, "mean_absolute_difference_as_percent_of_the_mean_size": 20.7, "mean_absolute_difference_in_changes_between_members_as_percent_of_their_mean_size": 46.3}}}, {"quantity": "adsorption energy, in eV", "methods_and_checks": ["Plane-wave PAW in the DFT code. Sites and paths were searched on a learned potential that was corrected to each member's first method, and were converged in every semilocal one, while any hybrid's values are single points. An adsorption energy is from the clean slab and the free atom, and is negative where the atom binds. Against 26 measured adsorption energies of metal atoms, nearly all on metals, r²SCAN+rVV10's median error is 26% (0.53 eV; always guessing the measured median gives 15%), and it binds too strongly in 21. That misses our mark of 10%."], "members": [{"member": "Pt(100)", "r²SCAN+rVV10": -4.268, "PBEsol": -4.829, "RPBE": -3.927}, {"member": "Pt(111)", "note": "Its own record lists a doubt.", "r²SCAN+rVV10": -4.205, "PBEsol": -4.71, "RPBE": -3.792}], "agreement": {"margin": 0.02, "all methods": {"on_each_member's_sign": {"agree": 2, "disagree": 0}, "on_each_pair's_order": {"agree": 1, "disagree": 0}}, "PBEsol against r²SCAN+rVV10": {"on_each_member's_sign": {"agree": 2, "disagree": 0}, "on_each_pair's_order": {"agree": 1, "disagree": 0}, "mean_difference": -0.533, "mean_absolute_difference_as_percent_of_the_mean_size": 12.6, "mean_absolute_difference_in_changes_between_members_as_percent_of_their_mean_size": 88.9}, "RPBE against r²SCAN+rVV10": {"on_each_member's_sign": {"agree": 2, "disagree": 0}, "on_each_pair's_order": {"agree": 1, "disagree": 0}, "mean_difference": 0.377, "mean_absolute_difference_as_percent_of_the_mean_size": 8.9, "mean_absolute_difference_in_changes_between_members_as_percent_of_their_mean_size": 114.3}}}]}